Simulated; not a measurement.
{"formula": "PtSe4", "space_group": "P2_1/c", "property": "Seebeck coefficient against doping and temperature", "of": {"carriers": "holes"}, "method": {"name": "Boltzmann equation at a constant relaxation time, on HSE06's bands with spin–orbit coupling, as our own script fitted them to its levels and r²SCAN's", "program": "The DFT code and BoltzTraP2 26.3.1", "known_error": "In our tests on five undoped semimetals at 300 K, it had the wrong sign in two, and missed the measured coefficients by 8 to 79 μV/K, while it gave another, Fe₂VAl, a false gap of about 1 eV. In later tests with the DFT code on ScAs and WSi₂, whose bands overlap by over 1 eV, it had the right signs, and missed their small coefficients by up to 7 μV/K. Our only test on a doped crystal whose bands overlap by over 0.1 eV in r²SCAN was Cu₃SbSe₄, which is really a semiconductor, and there it missed measured coefficients by up to 370 μV/K."}, "notes": ["BoltzTraP2 interpolated the bands from 772 k-points that symmetry leaves distinct, and misses further points near the edges by about 4 meV.", "Each mass is that of one parabolic band with as many holes and the same conductivity or Seebeck coefficient. Those are of the holes alone, and count the undoped crystal's own among them.", "The values without an axis are for grains of all orientations side by side. In so low a symmetry the axes are the conductivity's principal ones, which are found anew at each doping and temperature.", "While one sign of carrier conducts, the coefficient depends on how the relaxation time changes with energy, and not on its length. The second set of values has scattering in proportion to the density of states, which in doped crystals missed measurements by more, nearly always falling short, and sometimes had the wrong sign. Among undoped semimetals it had the measured sign in CoSi, NbP, NbAs, TaAs and ScAs, but on r²SCAN's bands not in Fe₂VAl.", "Doping only moves the Fermi level in the static crystal's bands, which is crude at 10²¹ per cm³. Phonon drag and polarons are left out, and whether the crystal can be so doped or so heated isn't calculated."], "caution": "Some of these results are doubtful; see the notes after them.", "structure": {"cell": {"a": 6.639, "b": 4.978, "c": 6.886, "beta": 91.82}, "sites": [["Pt", "2a", 0, 0, 0], ["Se", "4e", 0.2007, 0.1945, 0.2816], ["Se", "4e", 0.2866, 0.6763, 0.9822]], "relaxed_in": "r²SCAN+rVV10", "starting_structure": "a calculated one from the Alexandria database"}, "values": {"net_doping_per_cm3": [1e+18, 1e+19, 1e+20, 1e+21], "seebeck_coefficient_microvolt_per_K": {"300 K": [-6, -3, 25, 28], "600 K": [-14, -10, 21, 54], "900 K": [-12, -10, 13, 74]}, "seebeck_coefficient_with_scattering_by_density_of_states_microvolt_per_K": {"300 K": [0, 3, 27, 1], "600 K": [4, 6, 22, 6], "900 K": [12, 13, 20, 14]}, "seebeck_coefficient_by_axis_microvolt_per_K": {"best conducting": {"300 K": [-9, -3, 40, 26], "600 K": [-12, -7, 38, 52], "900 K": [-8, -5, 26, 70]}, "second": {"300 K": [2, 4, 31, 32], "600 K": [6, 10, 39, 66], "900 K": [22, 25, 47, 92]}, "third": {"300 K": [-14, -15, -16, 18], "600 K": [-43, -43, -37, 27], "900 K": [-67, -67, -60, 22]}}, "conductivity_over_relaxation_time_1e18_per_ohm_m_s": {"300 K": [10, 10, 11, 42], "600 K": [14, 14, 14, 40], "900 K": [19, 19, 19, 39]}, "conductivity_over_relaxation_time_by_axis_1e18_per_ohm_m_s": {"best conducting": {"300 K": [12, 12, 14, 57], "600 K": [17, 17, 18, 54], "900 K": [23, 23, 24, 52]}, "second": {"300 K": [10, 11, 11, 51], "600 K": [14, 14, 15, 50], "900 K": [20, 20, 20, 50]}, "third": {"300 K": [7.5, 7.5, 7.0, 18], "600 K": [11, 10, 9.8, 16], "900 K": [14, 14, 13, 15]}}, "undoped_seebeck_coefficient_microvolt_per_K": {"300 K": -7, "600 K": -14, "900 K": -13}, "undoped_seebeck_coefficient_with_scattering_by_density_of_states_microvolt_per_K": {"300 K": -1, "600 K": 4, "900 K": 12}, "undoped_seebeck_coefficient_by_axis_microvolt_per_K": {"best conducting": {"300 K": -9, "600 K": -13, "900 K": -8}, "second": {"300 K": 1, "600 K": 6, "900 K": 22}, "third": {"300 K": -14, "600 K": -43, "900 K": -67}}, "undoped_conductivity_over_relaxation_time_1e18_per_ohm_m_s": {"300 K": 10, "600 K": 14, "900 K": 19}, "undoped_conductivity_over_relaxation_time_by_axis_1e18_per_ohm_m_s": {"best conducting": {"300 K": 12, "600 K": 17, "900 K": 23}, "second": {"300 K": 10, "600 K": 14, "900 K": 20}, "third": {"300 K": 7.5, "600 K": 11, "900 K": 14}}, "undoped_carriers_of_each_sign_per_cm3": {"300 K": 8.3e+19, "600 K": 1.3e+20, "900 K": 2e+20}, "fermi_level_below_the_valence_band_top_eV": {"300 K": [0.07, 0.07, 0.1, 0.36], "600 K": [0.07, 0.07, 0.1, 0.34], "900 K": [0.08, 0.08, 0.11, 0.33]}, "conductivity_mass_in_electron_masses": {"300 K": [0.53, 0.53, 0.54, 0.67], "600 K": [0.56, 0.56, 0.56, 0.7], "900 K": [0.6, 0.6, 0.61, 0.75]}, "seebeck_mass_in_electron_masses": {"300 K": [0.89, 0.89, 0.9, 0.92], "600 K": [0.9, 0.9, 0.9, 0.94], "900 K": [0.92, 0.92, 0.92, 0.96]}, "highest_power_factor_over_relaxation_time_1e10_W_per_m_K2_s": {"300 K": 4.1, "600 K": 12, "900 K": 21}, "doping_at_that_power_factor_per_cm3": {"300 K": 5e+20, "600 K": 7e+20, "900 K": 1e+21}, "seebeck_coefficient_at_that_power_factor_microvolt_per_K": {"300 K": 43, "600 K": 62, "900 K": 74}, "overlap_of_these_bands_eV": 0.2}, "ground_state": {"method": "r²SCAN+rVV10", "program": "dft", "energy_above_hull_meV_per_atom": 64, "magnetic_order": "none"}, "notes_on_the_results": {"notes": ["The bands are r²SCAN's, corrected by a fit to HSE06's own levels at 52 k-points. Near the edges the fit misses a point that is left out of it by about 11 meV, on average.", "The bands have an overlap of 0.20 eV, against an overlap of 0.42 eV in r²SCAN with spin–orbit coupling. A narrow gap or an overlap can change much with the method, and these results with it. HSE06 was made self-consistent on a thin k-mesh, which can widen a narrow gap by about 0.05 eV.", "Within 0.3 eV of their top, the valence bands have maxima at a point near k = (0, 0.42, 0) (2 valleys). Here k is in the reciprocal axes of the conventional cell. Valleys with a barrier of under 15 meV between them count as one.", "If the real crystal has a gap, even HSE06 may leave it too narrow or closed, since the structure was relaxed without one, which can move the bonds that set it.", "The undoped crystal's own electrons and holes change the coefficient by 10 μV/K or more up to 10²⁰ per cm³ at 300 K, up to 10²⁰ at 600 K and up to 10²⁰ at 900 K, and the second set's often at heavier doping and lower temperature too. Those values, of which some even have their sign reversed, hang on the overlap, and on giving electrons and holes the same relaxation time.", "The undoped values hang on the overlap, and the coefficient above all on the assumption that electrons and holes have the same relaxation time. At 600 and 900 K the two sets disagree even in its sign, so the bands alone don't settle it.", "The highest power factor is sought among the dopings of 10¹⁷ to 10²¹ per cm³ that give the coefficient the carriers' own sign, and leave the Fermi level within 0.5 eV of the overlap. At 900 K it is still rising at one of those limits. At 300, 600 and 900 K its coefficient is under 100 μV/K in size, so the carriers' own conduction of heat would leave a poor thermoelectric."]}, "run_times": {"this_property": ["r²SCAN single point (10 atoms, 48 k-points): 9 s on 4 vCPUs (AMD EPYC).", "r²SCAN single point (10 atoms, 392 k-points): 13 s on 16 vCPUs (AMD EPYC).", "r²SCAN single point with band energies, 2 runs (10 atoms, 210 k-points): 11 s (bands at 22 k-points) and 15 s (bands at 286 k-points) on 16 vCPUs (AMD EPYC).", "r²SCAN single point with band energies (10 atoms, 210 k-points, bands at 9 k-points): 23 s on 4 vCPUs (AMD EPYC).", "r²SCAN+SOC single point with band energies, 16 runs (10 atoms, 240 k-points): from 33 s (bands at 10 k-points) to 63 s (bands at 87 k-points) on 16 vCPUs (AMD EPYC), summing to 14 min.", "Gaussian-process model of a hybrid's correction to the bands, 4 runs: 1 to 2 s each on 4 vCPUs (AMD EPYC), summing to 6 s.", "HSE06+SOC single point with band energies, 3 runs (10 atoms, 16 k-points, light settings): from 2.1 min (bands at 12 k-points) to 2.5 min (bands at 18 k-points) on 16 vCPUs (AMD EPYC), summing to 6.8 min.", "BoltzTraP2, band interpolation and Boltzmann transport (10 atoms, 7 bands, 772 irreducible k-points): 27 s on 4 vCPUs (AMD EPYC).", "BoltzTraP2, band interpolation and search for valleys (10 atoms, 7 bands, 772 irreducible k-points): 24 s on 4 vCPUs (AMD EPYC).", "Together these used 5.8 vCPU-hours."]}}